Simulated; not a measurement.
{"formula": "Rb4LiNp3O12", "space_group": "I4/mmm", "property": "altermagnetism and spin splitting", "method": {"name": "r²SCAN+U (U = 1 eV on Np)", "program": "dft", "known_error": "Its classing of a given order agreed with a second analysis for all 137 antiferromagnets in our tests, and r²SCAN overstated the largest splitting by 40% in the one metal that we set against photoemission (Yang et al., arXiv:2405.12575)."}, "notes": ["These values belong to the calculated collinear order, which may well not be the real one, and another order would have others.", "The remaining notes are on the crystal's structure and ground state.", "The moments on neptunium are the spins alone, without the orbital moment, which opposes the spin and is usually as large or larger. The real moments on neptunium, and their order, may be quite different, or they may vanish.", "With spin–orbit coupling a gap in r²SCAN+U is usually too narrow, so it needn't be nearer the real one than the gap without.", "r²SCAN+U can choose the wrong magnetic order, or give one to a crystal that really has none.", "With a U, an order of the f orbitals can distort a crystal far more than it really does."], "values": {"is_altermagnet": true, "largest_spin_moment_within_a_sphere_μB": 0.92, "wave_type": "d", "mean_splitting_in_the_top_1_eV_of_filled_states_eV": 0.021, "mean_splitting_in_the_bottom_1_eV_of_empty_states_eV": 0.015, "largest_splitting_in_those_filled_states_eV": 0.225, "is_clearly_below_other_sorts_of_order": false, "best_other_order_less_best_altermagnet_meV_per_magnetic_atom": 0.1}, "structure": {"cell": {"a": 8.621, "c": 8.605}, "sites": [["Rb", "8f", 0.25, 0.25, 0.25], ["Li", "2a", 0, 0, 0], ["Np", "2b", 0, 0, 0.5], ["Np", "4c", 0, 0.5, 0], ["O", "4d", 0, 0.5, 0.25], ["O", "4e", 0, 0, 0.282], ["O", "8i", 0.2825, 0, 0], ["O", "8j", 0.2574, 0.5, 0]], "relaxed_in": "r²SCAN+U (U = 1 eV on Np)", "starting_structure": "a calculated one from the Alexandria database"}, "ground_state": {"method": "r²SCAN+U", "program": "dft", "energy_above_hull_meV_per_atom": 13, "magnetic_order": "antiferromagnetic"}, "notes_on_the_results": {"notes": ["In the calculated order, spins are opposed in all of the Np2–Np2 pairs at 4.30 Å and in all at 6.10 Å. An element's sites are numbered as they come in the structure. The real crystal's pattern can be another.", "It is an altermagnet, of d-wave type. No translation or inversion takes one spin's atoms to the other's, but a fourfold rotation does. So the two spins' bands are split, with a sign that changes across two surfaces through Γ. Of the orders that were searched, the best that isn't an altermagnet lies 0.5 meV per magnetic atom higher. That compares the best order of each sort on the structure and k-points of the search's rougher runs, and so leaves out what each gains by relaxing. An order that alternates from cell to cell is no altermagnet. For each of the 3 distinct ways to double the cell, the one that is most like this order was also run, with no atom moved from this order's own relaxed structure. The lowest of those, which alternates across the (100) planes, lies within 0.5 meV per magnetic atom of it, which is too close to rank. The energy that is given for the best other order counts the lowest of the doubled cells too.", "The splittings leave out spin–orbit coupling, and are between each band and the same band of the other spin at its k-point. A mean splitting is over a mesh of 251 k-points that is skewed to keep off the planes where symmetry allows no splitting. The largest splitting found in the top 1 eV of the filled states is 0.23 eV, between −0.59 and −0.37 eV from the valence top, at a point near k = (0.66, 0.05, 0.04). Bands are paired in order of energy, which understates a splitting where they cross. Here k is in the reciprocal axes of the conventional cell.", "Its class and wave type belong to the distorted crystal, and can be others in space group Im-3m, with which the relaxation began.", "The remaining notes are on the crystal's structure and ground state.", "The crystal's relaxation began in space group Im-3m with 20 atoms in the primitive cell, and didn't keep that symmetry."]}, "run_times": {"this_property": ["r²SCAN+U single point with band energies (20 atoms, 5×5×5 k-mesh, bands at 125 k-points, spin-polarised): 72 s on 16 vCPUs (Intel Xeon).", "r²SCAN+U single point (20 atoms, 4×4×4 k-mesh, spin-polarised): 2.3 min on 4 vCPUs (Intel Xeon).", "r²SCAN+U single point, 3 runs (40 atoms, 32 k-points, spin-polarised): 98 s to 1.9 min each on 16 vCPUs (Intel Xeon), summing to 5.2 min.", "Together these used 1.9 vCPU-hours."]}}